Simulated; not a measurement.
{"material": "amorphous Al₆₈Si₃₂ oxide", "family": "silicate glasses and oxynitrides", "design": {"base": "Al", "second": "Si", "second_percent": 32, "third": null, "third_percent": 0, "fourth": null, "fourth_percent": 0, "nitrogen": 0}, "nominal_atomic_percent": {"Al": 25.56, "O": 62.41, "Si": 12.03}, "method": "One cell of this glass, which learned potentials quenched from the melt and DFT then relaxed. One cell's values scatter about the glass's. Springs kept the hot anions from pairing. So fast a quench leaves more disorder than a real glass has, and the composition may really crystallise or unmix. VASP then calculated the cells in r²SCAN+rVV10 at one k-point, without spin. A learned potential proposes how the ions follow a strain or a field, and directions in which it slides are pinned. That can leave one cell's modulus a fifth too high. The moduli are Voigt's averages, an upper bound. Neighbours are counted within 1.32 times the cation's usual distance to its three nearest anions, and their means are over the cations. The mean bond length averages each kind of bond's median. The formation energy is from the elements' crystals and molecules, with no correction. The electrons' responses are plain r²SCAN's. The spectrum is of independent electrons on a finer mesh, with the empty bands raised by HSE06's shift. Tauc's line is fitted where α is 30,000 to 200,000 per cm, and no gap is given where it ends well below the cells' lowest transitions. The index is at 633 nm, from ε∞ in a finite field, with that spectrum's dispersion.", "check_against_measurements": {"summary": "Against measurements on dense films and bulk glasses of oxides and oxynitrides, this method's mean error, and its root-mean-square error in a change, were: density 1% low and 5% (45 cases); Young's modulus 18% low and 21% (29 cases); index 1% high and 3% (34 cases); dielectric constant κ 3% low and 37% (76 cases); Tauc gap 13% low and 23% (31 cases, and 1 with no value). Over amorphous materials of all sorts, they were 1% high and 2% for 50 bond lengths, and 1% high and 13% for 53 coordination numbers. No formation energy or thermal conductivity was compared.", "properties": {"density": {"bar": "met", "least_change_taken_as_resolved": "12%"}, "Young's modulus": {"bar": "missed, with an error in a change of 21% (23% among films), against a bar of 11% and 64% for predicting no change", "least_change_taken_as_resolved": "26%"}, "refractive index": {"bar": "missed, with an error in a change of 4.1% among films, against a bar of 3.5% and 19% for predicting no change", "least_change_taken_as_resolved": "7%"}, "dielectric constant κ": {"bar": "missed, with an error in a change of 37% (45% among films), against a bar of 15% and 90% for predicting no change", "least_change_taken_as_resolved": "57%"}, "Tauc gap": {"bar": "missed, with an error in a change of 23%, against a bar of 9% and 39% for predicting no change", "least_change_taken_as_resolved": "26%"}, "mean bond length": {"bar": "missed, with an error in a change of 2.7% among films, against a bar of 2% and 22% for predicting no change", "least_change_taken_as_resolved": "4%"}, "mean coordination number": {"bar": "missed, with an error in a change of 13% (15% among films), against a bar of 10% and 69% for predicting no change", "least_change_taken_as_resolved": "17%"}}}, "atoms_in_the_cell": {"Al": 26, "O": 63, "Si": 12}, "density_g_per_cm3": 2.843, "youngs_modulus_gpa": 92.261, "mean_coordination": 4.316, "mean_bond_length_angstrom": 1.754, "formation_energy_ev_per_atom": -3.094, "static_dielectric_constant": 7.887, "refractive_index": 1.606, "tauc_gap_ev": 6.003, "bulk_modulus_gpa": 74.621, "shear_modulus_gpa": 35.652, "electronic_dielectric_constant": 2.545, "hse06_gap_between_levels_at_gamma_ev": 5.592, "failures": [], "structure_from_the_learned_potential": {"cubic_cell_side_angstrom": 10.619, "positions_angstrom": {"Al": [[1.962, 0.193, 2.344], [0.116, 7.965, 3.208], [9.917, 10.476, 2.819], [1.076, 9.4, 5.33], [9.358, 5.686, 4.892], [7.636, 6.084, 6.914], [6.851, 3.436, 5.248], [5.895, 10.41, 9.399], [2.017, 3.965, 10.037], [6.3, 9.208, 6.967], [6.056, 7.962, 1.138], [7.833, 0.988, 7.291], [1.33, 6.892, 0.48], [0.28, 2.954, 1.88], [0.864, 8.555, 8.069], [5.015, 2.178, 6.78], [9.639, 4.395, 10.05], [8.155, 1.673, 10.353], [4.372, 5.326, 5.242], [3.707, 10.025, 7.348], [6.815, 3.806, 0.751], [1.996, 0.676, 9.534], [2.456, 1.497, 5.197], [8.52, 8.751, 5.471], [1.774, 6.41, 5.63], [3.57, 9.623, 0.283]], "O": [[7.976, 6.606, 8.52], [1.872, 4.751, 8.498], [1.564, 3.759, 2.716], [8.397, 0.637, 3.056], [8.001, 4.744, 5.687], [4.672, 8.386, 7.185], [9.614, 0.776, 10.494], [0.445, 1.264, 2.383], [6.78, 2.092, 6.408], [2.212, 0.248, 0.613], [0.845, 6.851, 7.111], [10.445, 9.576, 6.86], [2.863, 7.919, 0.147], [5.317, 9.265, 0.118], [9.281, 6.354, 3.252], [5.201, 3.717, 0.138], [7.18, 2.033, 1.23], [5.105, 1.11, 10.279], [9.198, 8.852, 9.432], [5.716, 0.695, 3.058], [7.535, 7.662, 0.336], [2.198, 9.174, 6.822], [3.34, 10.183, 9.086], [4.296, 6.475, 9.061], [6.729, 8.291, 5.419], [6.292, 8.421, 2.787], [3.112, 0.862, 3.669], [2.905, 2.464, 9.972], [1.035, 9.703, 3.404], [6.755, 8.85, 8.672], [0.757, 7.09, 9.412], [7.037, 2.863, 3.662], [8.174, 3.443, 10.126], [9.474, 9.065, 4.05], [0.423, 5.105, 5.011], [0.953, 0.617, 5.518], [9.759, 5.71, 0.606], [9.961, 4.948, 8.443], [0.45, 3.44, 0.109], [1.237, 1.2, 8.052], [10.069, 9.375, 1.37], [7.848, 10.029, 6.517], [7.392, 0.848, 9.026], [2.76, 5.409, 4.404], [5.866, 6.044, 6.926], [7.404, 5.11, 1.698], [9.46, 1.522, 7.074], [5.083, 3.721, 5.546], [3.632, 9.728, 2.121], [9.511, 3.829, 2.441], [5.45, 0.052, 7.589], [0.796, 9.739, 9.493], [4.829, 2.921, 8.293], [1.023, 7.718, 4.775], [4.588, 9.324, 4.514], [8.876, 7.048, 5.959], [4.982, 6.588, 1.023], [3.395, 6.198, 6.545], [3.679, 1.041, 6.336], [2.037, 3.115, 5.262], [2.568, 5.479, 0.277], [5.136, 6.557, 4.311], [1.015, 7.092, 2.092]], "Si": [[7.113, 1.519, 2.81], [3.815, 6.559, 10.602], [1.64, 4.238, 4.214], [4.563, 6.796, 7.525], [4.412, 10.439, 3.332], [7.866, 7.907, 9.434], [5.651, 8.048, 4.188], [0.163, 0.66, 7.003], [8.978, 5.307, 1.992], [0.686, 5.799, 8.341], [10.038, 9.832, 10.429], [4.579, 2.544, 9.825]]}}, "structure_relaxed_by_dft": {"cubic_cell_side_angstrom": 10.613, "positions_angstrom": {"Al": [[1.964, 0.201, 2.344], [0.139, 7.977, 3.211], [9.917, 10.477, 2.833], [1.081, 9.399, 5.33], [9.349, 5.681, 4.893], [7.649, 6.073, 6.928], [6.844, 3.439, 5.26], [5.889, 10.397, 9.395], [2.008, 3.954, 10.026], [6.3, 9.194, 6.965], [6.049, 7.951, 1.134], [7.822, 0.985, 7.291], [1.31, 6.885, 0.48], [0.279, 2.946, 1.866], [0.866, 8.555, 8.058], [5.005, 2.175, 6.775], [9.624, 4.389, 10.033], [8.148, 1.674, 10.352], [4.36, 5.314, 5.218], [3.709, 10.017, 7.343], [6.803, 3.803, 0.757], [1.997, 0.685, 9.529], [2.456, 1.503, 5.195], [8.521, 8.747, 5.47], [1.778, 6.405, 5.619], [3.562, 9.614, 0.276]], "O": [[7.997, 6.593, 8.532], [1.874, 4.739, 8.485], [1.568, 3.756, 2.69], [8.397, 0.639, 3.075], [8.0, 4.738, 5.696], [4.669, 8.38, 7.179], [9.611, 0.782, 10.497], [0.445, 1.265, 2.389], [6.77, 2.091, 6.41], [2.208, 0.25, 0.615], [0.854, 6.846, 7.1], [10.441, 9.579, 6.857], [2.847, 7.915, 0.146], [5.313, 9.251, 0.112], [9.266, 6.343, 3.254], [5.188, 3.715, 0.148], [7.182, 2.033, 1.237], [5.101, 1.102, 10.28], [9.198, 8.852, 9.437], [5.719, 0.692, 3.061], [7.534, 7.66, 0.348], [2.203, 9.173, 6.818], [3.34, 10.181, 9.081], [4.278, 6.471, 9.054], [6.73, 8.293, 5.407], [6.287, 8.421, 2.779], [3.116, 0.866, 3.67], [2.9, 2.455, 9.969], [1.049, 9.706, 3.414], [6.755, 8.833, 8.667], [0.752, 7.085, 9.401], [7.027, 2.869, 3.672], [8.153, 3.444, 10.122], [9.475, 9.061, 4.048], [0.422, 5.104, 4.996], [0.953, 0.626, 5.517], [9.753, 5.706, 0.594], [9.954, 4.931, 8.422], [0.437, 3.429, 0.096], [1.224, 1.215, 8.058], [10.078, 9.378, 1.38], [7.848, 10.019, 6.52], [7.391, 0.838, 9.027], [2.758, 5.411, 4.384], [5.882, 6.045, 6.937], [7.393, 5.112, 1.696], [9.443, 1.53, 7.053], [5.072, 3.717, 5.55], [3.633, 9.725, 2.114], [9.503, 3.821, 2.423], [5.45, 0.048, 7.584], [0.803, 9.735, 9.484], [4.821, 2.913, 8.292], [1.034, 7.72, 4.774], [4.58, 9.314, 4.512], [8.872, 7.046, 5.96], [4.972, 6.584, 1.021], [3.399, 6.19, 6.528], [3.673, 1.036, 6.334], [2.04, 3.122, 5.246], [2.548, 5.471, 0.268], [5.141, 6.548, 4.306], [1.008, 7.081, 2.095]], "Si": [[7.113, 1.525, 2.819], [3.798, 6.553, 10.597], [1.635, 4.24, 4.19], [4.566, 6.787, 7.518], [4.41, 10.435, 3.329], [7.872, 7.9, 9.437], [5.649, 8.042, 4.183], [0.157, 0.672, 7.001], [8.97, 5.306, 1.988], [0.685, 5.792, 8.328], [10.046, 9.832, 10.429], [4.575, 2.539, 9.828]]}}, "run_times": ["melt and quench on the learned potential PET-MAD-S 1.6, 3 runs (101 atoms): 3,037 to 3,543 s each on 4 vCPUs (Intel Xeon).", "r²SCAN+rVV10 relaxation in VASP, 6 runs (96 to 101 atoms): 152 to 257 s each on 16 vCPUs (AMD EPYC, Intel Xeon).", "r²SCAN response to a field in VASP, 4 runs (96 to 101 atoms): 457 to 844 s each on 16 vCPUs (AMD EPYC, Intel Xeon).", "r²SCAN+rVV10 force constants in VASP, 4 runs (96 to 101 atoms): 263 to 536 s each on 16 vCPUs (AMD EPYC).", "r²SCAN+rVV10 elastic constants in VASP, 6 runs (96 to 101 atoms): 475 to 1,130 s each on 16 vCPUs (AMD EPYC).", "HSE06 levels in VASP, 4 runs (96 to 101 atoms): 110 to 150 s each on 16 vCPUs (AMD EPYC).", "r²SCAN optical spectrum in VASP, 4 runs (96 to 101 atoms): 323 to 640 s each on 16 vCPUs (AMD EPYC, Intel Xeon).", "r²SCAN response to a field in VASP (again, by damped steps, as the Born charges had missed their sum rule) (101 atoms): 939 s on 16 vCPUs (Intel Xeon).", "melt and quench on the learned potential PET-MAD-S 1.6 (with VASP's single points, to correct its pressure), 3 runs (96 to 101 atoms): 6,021 to 6,425 s each on 4 vCPUs (AMD EPYC)."]}